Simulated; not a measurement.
{"formula": "Lu2Si2O7", "space_group": "P2_1/c", "property": "effective masses", "method": {"name": "r²SCAN without spin–orbit coupling or phonons, as the bare bands' conductivity masses, averaged over each edge's carriers at 300 K", "program": "The DFT code and BoltzTraP2 26.3.1", "known_error": "In our tests against HSE06 with spin–orbit coupling, r²SCAN's mean masses were 8% off for the electrons of 12 semiconductors and 13% off for the holes of nine, which were mostly too light."}, "notes": ["A carrier's mass is the harmonic mean over directions.", "The distance to the next band is the least at one k-point, among the states within 0.1 eV of the edge.", "r²SCAN puts lutetium's filled 4f level too high, so it may form the valence top here or mix into it, where a real crystal's doesn't.", "The remaining notes are on the crystal's structure and ground state.", "The gap in r²SCAN is typically 20 to 30% too narrow, by our tests."], "structure": {"cell": {"a": 4.703, "b": 10.629, "c": 5.492, "beta": 96.25}, "sites": [["Lu", "4e", 0.3912, 0.1512, 0.5925], ["Si", "4e", 0.1396, 0.613, 0.3534], ["O", "2a", 0, 0, 0], ["O", "4e", 0.1198, 0.2045, 0.2567], ["O", "4e", 0.2958, 0.5504, 0.1301], ["O", "4e", 0.3779, 0.684, 0.5412]], "relaxed_in": "r²SCAN", "starting_structure": "a calculated one from the Open Quantum Materials Database"}, "values": {"electron_mass_mₑ": 0.48, "electron_masses_by_direction_mₑ": {"along b": 0.47, "at 25° from c": 0.47, "at 25° from the normal to the bc plane": 0.49}, "electron_density_of_states_mass_mₑ": 0.47, "effective_density_of_conduction_states_at_300_K_per_cm3": 8.1e+18, "conduction_bottom_at": "Γ", "distance_to_the_next_conduction_band_eV": 1.18, "hole_mass_mₑ": 2.9, "hole_masses_by_direction_mₑ": {"at 23° from c": 1.6, "at 23° from the normal to the bc plane": 4.6, "along b": 5.4}, "hole_density_of_states_mass_mₑ": 4.5, "effective_density_of_valence_states_at_300_K_per_cm3": 2.4e+20, "valence_top_at": "Γ", "distance_to_the_next_valence_band_eV": 0.0}, "ground_state": {"method": "r²SCAN", "program": "dft", "energy_above_hull_meV_per_atom": 0, "magnetic_order": "none"}, "run_times": {"this_property": ["r²SCAN single point with band energies, 6 runs (22 atoms, 40 k-points): from 6 s (bands at 33 k-points) to 28 s (bands at 320 k-points) on 16 vCPUs (AMD EPYC), summing to 96 s.", "BoltzTraP2, band interpolation and Boltzmann transport (22 atoms, 9 bands, 613 irreducible k-points): 21 s on 4 vCPUs (Intel Xeon).", "Together these used 27 vCPU-minutes."]}}